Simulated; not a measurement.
{"formula": "Hf4Ni3Al16", "space_group": "P4/mmm", "property": "optical response and colour of a metal", "method": {"name": "r²SCAN", "program": "dft", "known_error": "In our tests on 21 metals, its reflectance near 633 nm missed the measured one by 4 percentage points in the median, but by 19 to 28 in copper, TiN and AuAl₂, and in an earlier test by 38 in VN."}, "notes": ["The spectrum is that of independent particles, without local fields or spin–orbit coupling. The free electrons' damping isn't calculated, but taken as 0.1 eV. The transitions between bands are smeared by 0.1 eV, and their lifetimes, which would smooth peaks and dips, are left out.", "A reflectance is a flat surface's at normal incidence, and the colour is that of its mirror reflection in daylight. They and ε are means over polarisations. The film is free-standing and has that mean ε, and the sunlight is AM1.5G. The sphere is far smaller than the wavelength, and a value for a range is a mean over photon energy.", "The lowest plasmon is taken as the first energy at which ε₁ rises through zero with an ε₂ under 2, or under 5 if that zero is sharp. The strongest peak of energy loss can lie far higher. Over 8 eV ε₁ often grazes zero, so the plasmon can be many eV wide, and another zero could have counted. Its energy hasn't been tested against measurement."], "structure": {"cell": {"a": 5.848, "c": 10.763}, "sites": [["Hf", "4i", 0, 0.5, 0.1884], ["Ni", "1a", 0, 0, 0], ["Ni", "2e", 0, 0.5, 0.5], ["Al", "2g", 0, 0, 0.2158], ["Al", "2h", 0.5, 0.5, 0.1957], ["Al", "4j", 0.2775, 0.2775, 0], ["Al", "8r", 0.2555, 0.2555, 0.378]], "relaxed_in": "r²SCAN", "starting_structure": "a calculated one from the Alexandria database"}, "values": {"unscreened_plasma_energy_of_free_electrons_eV": 3.82, "least_unscreened_plasma_energy_over_polarisations_eV": 3.19, "polarisation_of_plasmon_and_onset": "across c", "lowest_plasmon_eV": 16.56, "interband_onset_eV": null, "reflectance_percent": {"450 nm": 53, "550 nm": 54, "633 nm": 55, "650 nm": 56}, "permittivity_at_633_nm": {"ε1": -0.52, "ε2": 22}, "interband_ε2": {"0.5 eV": 94, "0.75 eV": 56, "1 eV": 36, "1.25 eV": 31, "1.5 eV": 27, "2 eV": 21, "3 eV": 17, "5 eV": 11}, "plasmonic_quality_−ε1/ε2_at_633_nm": 0.02, "colour_CIELAB": {"L*": 79, "a*": 0, "b*": 1, "C*": 1}, "sunlight_absorbed_by_an_opaque_piece_percent": 39, "daylight_through_a_10_nm_film_percent": 21, "width_of_hyperbolic_range_eV": 0.0, "absorption_of_a_small_sphere_in_water_um2_per_um3": {"400 to 700 nm": 13, "700 to 1350 nm": 4.8}, "mean_interband_ε2_from_800_to_2500_nm": 45}, "ground_state": {"method": "r²SCAN", "program": "dft", "energy_above_hull_meV_per_atom": 101, "magnetic_order": "none"}, "notes_on_the_results": {"notes": ["The free electrons' plasma energy is 3.82 eV (4.1 across c and 3.2 along c). The plasmon is given for light polarised across c, where the crystal conducts best. That polarisation's ε₁ first rises through zero at 2.95 eV, but with an ε₂ of 15 that is too damped to count as a plasmon. The lowest zero that is sharp, or has little loss, is the plasmon at 16.56 eV.", "For light polarised across c, the ε₂ of the transitions between bands is already over 1 at 0.3 eV, the lowest energy that is looked at, so no onset is given. A clear window, in which it stays under 1 just above the plasmon, is looked for only where the plasmon lies under 5 eV.", "At 633 nm, by axis, ε is −1.0 + 22i across c and 0.49 + 22i along c.", "The absorption of a small sphere of it in water has no strong, clear peak between 0.5 and 5 eV, but rises to 47 μm² per μm³ by 5 eV. The sphere's plasmon needs ε₁ near −3.5 and a small ε₂.", "From 1.92 eV to 2.76 eV, ε₁ is negative for one polarisation and positive for another, and that is the widest of several such stretches. But to count as hyperbolic it has to be larger in size than ε₂ in both, and no such range is 0.05 eV wide. Within that stretch it comes nearest at 2.47 eV, where ε is −2.1 + 20i across c and 2.4 + 23i along c."]}, "run_times": {"this_property": ["r²SCAN single point with independent-particle optics (23 atoms, 192 k-points, 48-point k-mesh for the optics, 249 bands, k·p interpolation between the k-points): 43 s on 16 vCPUs (Intel Xeon)."]}}